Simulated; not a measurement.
{"formula": "CuTiSn2S5", "space_group": "Cmc2_1", "property": "surface energy and work function", "of": {"face": "(0 0 1)", "terminations": ["SnS, with S at 1.46 Å beneath it as cut", "S, with Cu at 0.73 Å, S at 1.47 Å and Ti at 1.56 Å beneath it as cut"]}, "method": {"name": "r²SCAN+rVV10 on a slab", "program": "dft", "known_error": "In our r²SCAN tests, work functions were 0.2 eV too low on average and up to 0.7 (37 faces of 16 crystals), and five elements' mean surface energies within 21% of measurement; compounds' are untested."}, "notes": ["The surface stress is rough: in our test on one face of a metal, it went from 0.8 to 1.9 N/m with the mesh and the thickness.", "The cut breaks 3.4 Cu–S (2.27 Å) bonds per nm², for the two new faces together.", "The slab's two sides differ, so its energy and stress are their means, and any pair of numbers is in the order of the terminations.", "The slab is bare and stoichiometric. A learned potential (PET-OMat) chose its cut and starting positions, from which r²SCAN+rVV10 relaxed it, with its middle held. A reconstruction may have been missed, and no other thickness was tried.", "The values leave out spin–orbit coupling."], "caution": "Some of these results are doubtful; see the notes after them.", "values": {"mean_surface_energy_J_per_m2": 0.39, "work_function_eV": [4.83, 5.63], "mean_tensile_surface_stress_averaged_over_directions_N_per_m": -0.1, "outer_atoms_move_out_from_slab_middle_A": [{"S": 0.02, "Sn": -0.07}, {"S": 0.03}]}, "structure": {"cell": {"a": 3.623, "b": 16.453, "c": 12.204}, "sites": [["Cu", "4a", 0, 0.0812, 0], ["Ti", "4a", 0, 0.2918, 0.4323], ["Sn", "4a", 0, 0.3841, 0.795], ["Sn", "4a", 0, 0.3983, 0.17], ["S", "4a", 0, 0.0181, 0.1652], ["S", "4a", 0, 0.1372, 0.4399], ["S", "4a", 0, 0.2116, 0.06], ["S", "4a", 0, 0.225, 0.7873], ["S", "4a", 0, 0.4345, 0.3901]], "relaxed_in": "r²SCAN+rVV10", "starting_structure": "a calculated one from the Alexandria database", "slab": {"atoms": 18, "thickness_A": 12.2, "surface_cell": {"a": 3.62, "b": 8.42, "gamma": 77.6}}}, "ground_state": {"method": "r²SCAN+rVV10", "program": "dft", "energy_above_hull_meV_per_atom": 79, "magnetic_order": "none"}, "notes_on_the_results": {"notes": ["The atoms of so soft a crystal can stay where the learned potential left them, with forces under the limit, so the outer atoms' moves are unsure.", "Another cut of this face gives 0.42 J/m², as the mean of its two sides.", "The remaining notes are on the crystal's structure and ground state.", "The crystal's relaxation moved far from the starting structure.", "The crystal's strongest bonds, judged by their lengths, formed layers before its relaxation, and now form a three-dimensional network."]}, "run_times": {"this_property": ["The learned potential PET-OMat, first guess at the structure, which DFT may not use (18 atoms): 9 s on 4 vCPUs (AMD EPYC).", "The learned potential PET-OMat, screening and relaxations of candidate slabs, 4 runs: from 45 s (at most 112 atoms, 1 face) to 7.1 min (at most 112 atoms, 14 faces) on 16 vCPUs (AMD EPYC), summing to 11 min.", "r²SCAN+rVV10 relaxation in a fixed cell, 6 runs (cell with vacuum): from 54 s (18 atoms, 50 k-points, 8 steps) to 4.5 min (36 atoms, 30 k-points, 12 steps) on 16 vCPUs (Intel Xeon), summing to 12 min.", "r²SCAN+rVV10 single point, 9 runs: from 59 s (18 atoms, 105 k-points, cell with vacuum) to 2.3 min (18 atoms, 630 k-points) on 16 vCPUs (Intel Xeon), summing to 15 min.", "Together these used 10 vCPU-hours.", "These runs were for 6 cuts of its faces together."]}}